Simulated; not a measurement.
{"formula": "Na2UNbO6", "space_group": "P4mm", "property": "relaxed structure and formation energy", "method": {"name": "r²SCAN+U (U = 1 eV on uranium)", "program": "dft", "known_error": "On oxides and halides of Ce and uranium in our tests, it missed measured formation enthalpies by 0.04 eV per atom on average."}, "notes": ["A learned potential took the relaxation's first steps, and DFT finished it. No distortion of lower symmetry was looked for, except any that an order of spins or orbitals brings, so the crystal may be unstable against one.", "The values with spin–orbit coupling rest on a further run, with no atom moved and the spins started along c. All the others leave it out.", "The hull is built from a list of measured and predicted phases of these elements, in the same method. Most of those were relaxed by a learned potential and then loosely by DFT, which in a few left the potential's cell as it was.", "The energies of the metals with a U, and of O₂, F₂ and Cl₂, each have a shift that is fitted to measured formation enthalpies.", "A label such as O1 counts that element's sites, in the structure's order.", "The formation energy is relative to bcc Na, uranium's fitted energy, bcc Nb and O₂'s fitted energy.", "Our list of phases has no other structure of this formula, so none was compared.", "The moments on uranium are the spins alone, without the orbital moment, which opposes the spin and is usually as large or larger. The real moments on uranium, and their order, may be quite different, or they may vanish.", "Uranium has no stable isotope, so this crystal is radioactive.", "Its gap is called direct or indirect in the zone of the magnetic cell, which is twice as large as the crystal's primitive cell and folds its bands.", "The formation energy isn't corrected for spin–orbit coupling.", "In our tests on UO₂, CeO₂ and CeF₃, the gap in r²SCAN+U was about 1 to 3 eV too narrow (against the measured gaps in Chen and Kaltsoyannis, J. Phys. Chem. C 126, 11426, 2022; Lukens et al., Chemical Science, 2023; and Itoh et al., Journal of Luminescence, 2009).", "With spin–orbit coupling a gap in r²SCAN+U is usually too narrow, so it needn't be nearer the real one than the gap without.", "r²SCAN+U can choose the wrong magnetic order, or give one to a crystal that really has none."], "caution": "Some of these results are doubtful; see the notes after them.", "values": {"formation_energy_eV_per_atom": -2.915, "energy_above_hull_meV_per_atom": 58, "band_gap_eV": 2.42, "gap_is_direct": true, "least_direct_gap_eV": 2.42, "density_g_per_cm3": 5.54, "volume_Å3_per_atom": 14.18, "magnetic_order": "antiferromagnetic", "kind_of_order_is_decided_in_this_method": true, "net_moment_μB_per_formula_unit": 0.0, "band_gap_with_spin_orbit_eV": 2.19, "dimensions_of_bonding": 3, "is_polar": true, "nearest_neighbours_Å": {"Nb–O": 1.8, "U–O": 2.11, "Na–O": 2.55}, "neighbours": {"Na": "8 O (4 at 2.55, 2 at 2.92 and 2 at 2.94 Å) [4 more O at 3.41 Å]", "U": "6 O (1 at 2.11, 4 at 2.14 and 1 at 2.15 Å) [UO₆ octahedron, angles 86 to 94°]", "Nb": "6 O (1 at 1.80, 4 at 1.98 and 1 at 2.45 Å) [NbO₆ octahedron, uneven bonds, angles 80 to 100°]", "O1": "2 U at 2.11 and 2.15 Å (180° apart) and 4 Na at 2.92 Å", "O2": "2 Nb at 1.80 and 2.45 Å (180° apart) and 4 Na at 2.94 Å", "O3": "1 Nb at 1.98 Å, 1 U at 2.14 Å and 2 Na at 2.55 Å"}, "shortest_distances_of_other_pairs_Å": {"Na–U": 3.33, "Na–Nb": 3.45}, "lowest_mixture_of_other_formulas": [{"formula": "NaNbO3", "space_group": "R3c", "share_of_atoms": 0.5, "formation_energy_eV_per_atom": -2.83, "structure_is_from": "the Materials Project"}, {"formula": "NaUO3", "space_group": "Pnma", "share_of_atoms": 0.5, "formation_energy_eV_per_atom": -3.117, "structure_is_from": "the Materials Project"}], "energy_above_that_mixture_meV_per_atom": 58}, "structure": {"cell": {"a": 5.771, "c": 4.259}, "sites": [["Na", "2c", 0.5, 0, 0], ["U", "1a", 0, 0, 0.392], ["Nb", "1b", 0.5, 0.5, 0.4422], ["O", "1a", 0, 0, 0.8882], ["O", "1b", 0.5, 0.5, 0.866], ["O", "4d", 0.2614, 0.2614, 0.3576]], "relaxed_in": "r²SCAN+U (U = 1 eV on uranium)", "before_relaxation": {"source": "a calculated one from the Alexandria database", "space_group": "P4mm", "cell": {"a": 5.827, "c": 4.289}, "sites": [["Na", "2c", 0.5, 0, 0], ["U", "1a", 0, 0, 0.3943], ["Nb", "1b", 0.5, 0.5, 0.4455], ["O", "1a", 0, 0, 0.8903], ["O", "1b", 0.5, 0.5, 0.8728], ["O", "4d", 0.2598, 0.2598, 0.3625]]}}, "notes_on_the_results": {"notes": ["Through its 8 O, Na shares faces with 4 Na, 2 U and 2 Nb, and corners with 4 Na, 2 U and 2 Nb. Through its 6 O, U shares faces with 4 Na, and corners with 4 Na, 2 U (U–O–U 180°) and 4 Nb. Through its 6 O, Nb shares faces with 4 Na, and corners with 4 Na, 4 U and 2 Nb (Nb–O–Nb 180°).", "Occupations of the f shells' natural orbitals, out of 1 for each spin, with U = 1 eV on uranium: U, majority 1.00, 0.24, 0.21 × 2, 0.08 × 3 and minority 0.17 × 3, 0.08 × 3, 0.00. These 5f orbitals are found without spin–orbit coupling, which would mix them, so the real states are combinations of them.", "The electrons with a U may settle in several states, and this is the lowest that a search found in this cell."]}, "run_times": {"relaxation_and_ground_state": ["The learned potential PET-OMat, first guess at the structure, which DFT may not use (10 atoms): 7 s on 4 vCPUs (Intel Xeon).", "r²SCAN+U single point, 14 runs: from 9 s (10 atoms, 72 k-points, light settings) to 65 s (10 atoms, 384 k-points, spin-polarised) on 4 vCPUs (Intel Xeon), summing to 6.7 min.", "r²SCAN+U single point (20 atoms, 192 k-points, spin-polarised): 41 s on 16 vCPUs (Intel Xeon).", "r²SCAN+U search for the lowest filling of the orbitals, 2 runs (spin-polarised, light settings): 11 s (20 atoms, 8 k-points) and 1.9 min (10 atoms, 16 k-points) on 4 vCPUs (Intel Xeon).", "r²SCAN+U relaxation (10 atoms, 72 k-points, spin-polarised, 7 steps): 88 s on 4 vCPUs (Intel Xeon).", "r²SCAN+U single point with band energies, 3 runs (20 atoms, 192 k-points, spin-polarised): from 58 s (bands at 56 k-points) to 61 s (bands at 18 k-points) on 16 vCPUs, summing to 3.0 min.", "r²SCAN+U single point with band energies (20 atoms, 24 k-points, bands at 10 k-points, spin-polarised): 49 s on 4 vCPUs (Intel Xeon).", "r²SCAN+U+SOC single point with band energies, 2 runs (20 atoms, 24 k-points): 86 s (bands at 10 k-points) and 11 min (with a search for the band edges over many further k-points) on 16 vCPUs (Intel Xeon).", "Together these used 5.1 vCPU-hours."]}}